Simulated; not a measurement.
{"step": "NiH(tmeda)Cl* + H* → Ni(tmeda)Cl* + H2*", "abbreviations": {"tmeda": "tetramethylethylenediamine, C6H16N2"}, "face": "Ni(111)", "about": "Part of a network of reactions for the thermal atomic layer deposition of Ni on itself. The slab was cut from the crystal at rev-vdW-DF2's lattice (a = 3.497 Å), and is 6.1 Å thick, with its lowest 50% of atoms held. It's a magnet in rev-vdW-DF2, with up to 0.7 μB on an atom, and the learned potentials that proposed its structures take no spin. In rev-vdW-DF2's tests of this slab with Cl, CO and an adatom, a finer k-mesh than the energies' moved an energy of adsorption by up to 0.01 eV (0.8%), a wider cell (where the site was the same) by 0.007 eV (0.4%), and more held layers by 0.01 eV (0.6%), where the percentages are of those energies' mean size. r²SCAN+rVV10 makes the clean slab a stronger magnet than rev-vdW-DF2 does (0.81 μB an atom against 0.65), and can stand apart on it: counted from CH₄ and H₂, it puts a C atom 0.48 eV higher, against at most 0.13 on the pure metals without spin.", "method": "Plane-wave PAW DFT in our DFT code. rev-vdW-DF2 made the structures and vibrations, from starts that learned potentials proposed, and r²SCAN+rVV10, optB88-vdW and RPBE are single points on those structures. optB88-vdW is close kin to rev-vdW-DF2, so their agreement shows little, and RPBE has no dispersion, so it binds large fragments too weakly. A star marks what is adsorbed. Each fragment is alone in its cell on a clean face, where a film that grows is crowded and rough. Energies are electronic, with no zero-point energy unless they say so. The slab is Ni100, with its lowest 50 atoms held, in a cell of 1.32 nm² by 25 Å, with a dipole correction. Its k-mesh is 2×2 shifted for structures and 2×2 shifted for energies, which are extrapolated from a Gaussian smearing of 0.2 eV. Each energy had a search for lower electronic states. rev-vdW-DF2's also tested for a magnet, and the other methods have spin only where it found one. Reactants and products are each at their lowest found, and apart, from runs that aren't among those timed here. For a metal complex that any cycle doses, a whole silane, H2, O2, O3 and N2O, that is only among the forms in which it lands from the gas.", "search": "The learned potential PET-MAD began 36 scans and 80 guesses with the bonds half made, and refined the lowest.", "known_errors": ["Against 9 binding energies of H, O and small molecules on Ru, Rh and Ir, derived from measurements, the mean absolute error was 0.33 eV (29% of the mean size) in rev-vdW-DF2, 0.49 (43%) in r²SCAN+rVV10, 0.33 (29%) in optB88-vdW and 0.29 (25%) in RPBE. In rev-vdW-DF2, all of them were too strong. RPBE's error is mostly that of NH₃ and two alkanes, which it binds too weakly or not at all. In rev-vdW-DF2, 7 differences between them of over 0.2 eV (0.61 on average) were 25% off, and 100% had the right sign. So rev-vdW-DF2 missed our pass mark (0.2 eV and 25%, with differences under 50% off and 85% right in sign). Trends between faces are barely tested. No measured case had a halogen, a precursor or a large ligand, or was on Mo or a compound.", "In all 26 whole reactions that were checked against tabulated enthalpies (of metal halides, carbonyls and RuO₄), all four methods put the way from the gaseous precursor to the film too far uphill, by a mean 1.6 to 1.9 eV a molecule (47% to 57% of the mean size). Their spread doesn't show this error, and how it's shared among the steps is unknown.", "A random 162 steps were searched again on PET-MAD alone, about three times as hard and from another seed. In rev-vdW-DF2 its top was over 0.1 eV lower (about 14% of a typical barrier) in 24, and that much higher in 11. Only 10 of the lower ones were converged saddles that lead to the products, and those were at most 0.5 eV lower.", "As a test of the program alone, VASP made r²SCAN+rVV10 single points on the same structures for 1099 steps of smaller fragments without spin. Its barriers differed from our DFT code's by a mean 0.004 eV (0.6% of their mean size), and by at most 0.03."], "outcome": "Its barrier is unknown, which doesn't show that the step is slow. The search with the potential found no path from these reactants to these products.", "reaction_energy_eV": {"rev-vdW-DF2": 0.88, "r²SCAN+rVV10": 0.85, "optB88-vdW": 0.77, "RPBE": 0.72, "range": "0.16 eV, 20% of their mean size (0.11 eV without RPBE)", "signs": "agree"}, "notes": ["Whatever has over nine atoms other than H is in a wider cell than the rest. Each energy is taken against its own cell's clean slab."], "run_times": ["a search for a fragment's poses with the learned potential PET-MAD (127 atoms): 1,442 s on 16 vCPUs (AMD EPYC).", "a search for a step's saddles with the learned potential PET-MAD (128 atoms): 2,571 s on 16 vCPUs (AMD EPYC)."]}